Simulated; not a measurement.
{"formula": "La2MgNi2Al3", "space_group": "Cm", "property": "Bader charges", "method": {"name": "r²SCAN, with Bader's analysis of the density", "program": "our DFT code", "known_error": "In our tests on over 100 crystals, our DFT code's and VASP's mean charges of an element differed by 0.01 e in the median, and by about 0.3 e at most, in perchlorates, where our DFT code's match a calculation with all the electrons."}, "notes": ["Sites are numbered by element in the order of the structure's list, and are given only where an element's atoms differ by 0.05 e or more.", "A Bader charge is not an oxidation state: in a salt it's usually smaller, and in an alloy it also counts how the atoms share the space.", "Our own script averages the atoms' charges, and gives any maximum of the density on a bond between two like atoms of a non-metal or metalloid to those atoms.", "Electrons between the atoms, as in an electride, count as an atom's unless the density has a maximum there."], "structure": {"cell": {"a": 10.763, "b": 4.18, "c": 7.218, "beta": 90.93}, "sites": [["La", "2a", 0, 0, 0], ["La", "2a", 0.1003, 0, 0.4831], ["Mg", "2a", 0.3808, 0, 0.6835], ["Ni", "2a", 0.2601, 0, -0.0064], ["Ni", "2a", 0.8227, 0, 0.4771], ["Al", "2a", 0.3704, 0, 0.2908], ["Al", "2a", 0.7157, 0, 0.7973], ["Al", "2a", 0.7224, 0, 0.1741]], "relaxed_in": "r²SCAN", "starting_structure": "a calculated one from the Open Quantum Materials Database"}, "values": {"mean_charges_e": {"La": 1.24, "Mg": 1.27, "Ni": -2.6, "Al": 0.48}, "charges_of_unlike_sites_e": {"Ni1": -2.69, "Ni2": -2.5, "Al1": 0.52, "Al2": 0.14, "Al3": 0.77}, "mean_basin_volumes_Å3": {"La": 24.3, "Mg": 8.8, "Ni": 27.0, "Al": 17.0}}, "ground_state": {"method": "r²SCAN", "program": "our DFT code", "energy_above_hull_meV_per_atom": 46, "magnetic_order": "none"}, "run_times": {"this_property": ["Our DFT code, r²SCAN single point with Bader charges (8 atoms, 540 k-points): 15 s on 16 vCPUs (AMD EPYC)."]}}